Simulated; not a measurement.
{"formula": "Y6Bi3Sb2Te", "space_group": "C2/m", "property": "Bader charges", "method": {"name": "r²SCAN+rVV10, with Bader's analysis of the density", "program": "our DFT code", "known_error": "In our tests on over 100 crystals, our DFT code's and VASP's mean charges of an element differed by 0.01 e in the median, and by about 0.3 e at most, in perchlorates, where our DFT code's match a calculation with all the electrons."}, "notes": ["A Bader charge is not an oxidation state: in a salt it's usually smaller, and in an alloy it also counts how the atoms share the space.", "Our own script averages the atoms' charges, and gives any maximum of the density on a bond between two like atoms of a non-metal or metalloid to those atoms.", "Electrons between the atoms, as in an electride, count as an atom's unless the density has a maximum there.", "The values leave out spin–orbit coupling."], "values": {"mean_charges_e": {"Y": 1.71, "Bi": -1.72, "Sb": -1.82, "Te": -1.47}, "mean_basin_volumes_Å3": {"Y": 17.2, "Bi": 44.0, "Sb": 43.1, "Te": 42.0}}, "structure": {"cell": {"a": 19.205, "b": 4.409, "c": 8.81, "beta": 103.2}, "sites": [["Y", "4i", 0.1683, 0, 0.0804], ["Y", "4i", 0.1688, 0, 0.5884], ["Y", "4i", 0.4981, 0, 0.245], ["Bi", "2a", 0, 0, 0], ["Bi", "4i", 0.3352, 0, 0.6665], ["Sb", "4i", 0.3337, 0, 0.1678], ["Te", "2c", 0, 0, 0.5]], "relaxed_in": "r²SCAN+rVV10", "starting_structure": "a calculated one from the Alexandria database"}, "ground_state": {"method": "r²SCAN+rVV10", "program": "our DFT code", "energy_above_hull_meV_per_atom": 5, "magnetic_order": "none"}, "run_times": {"this_property": ["Our DFT code, r²SCAN+rVV10 single point with Bader charges (12 atoms, 288 k-points): 22 s on 16 vCPUs (AMD EPYC)."]}}